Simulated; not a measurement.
{"formula": "ScHfFe2", "space_group": "Fm-3m", "property": "magnetic ordering temperature, exchange couplings and magnons", "method": {"name": "r²SCAN linear response, with a classical Monte Carlo", "program": "The DFT code and UppASD 6.0.2"}, "notes": ["The spins are turned slightly, with all the electrons free to relax, and the energy is mapped on E = −Σ J e·e over pairs of unit vectors, so a positive J favours parallel spins.", "The model leaves out anisotropy, which can hold a collinear order against a small gain.", "The Curie–Weiss temperature is much rougher than an ordering temperature, and can have the wrong sign where couplings compete.", "A coupling's neighbours are the number of such pairs that an atom of its first site has, on average.", "The values leave out spin–orbit coupling.", "The remaining notes are on the crystal's structure and ground state.", "r²SCAN puts the magnetic metals Cr, Fe and Co too low in energy beside many of their compounds, so one that has been made can seem unstable, most of all where that element is among its competing phases.", "r²SCAN can give a metal moments that are too large, or that the real one lacks, and can choose the wrong order."], "caution": "Some of these results are doubtful; see the notes after them.", "structure": {"cell": {"a": 6.343}, "sites": [["Sc", "4a", 0, 0, 0], ["Hf", "4b", 0.5, 0.5, 0.5], ["Fe", "8c", 0.25, 0.25, 0.25]], "relaxed_in": "r²SCAN", "starting_structure": "a calculated one from the Alexandria database"}, "values": {"neel_temperature_K": null, "mean_field_temperature_K": null, "curie_weiss_temperature_K": 1260, "model_keeps_the_order": false, "magnon_bandwidth_meV": null, "mean_spins_with_what_they_induce_μB": {"Fe": 1.1}, "chief_couplings": [{"pair": "Fe–Fe", "distance_Å": 3.17, "neighbours": 4, "spins": "parallel", "J_meV": 55.0}, {"pair": "Fe–Fe", "distance_Å": 3.17, "neighbours": 2, "spins": "opposed", "J_meV": 37.3}, {"pair": "Fe–Fe", "distance_Å": 4.49, "neighbours": 4, "spins": "parallel", "J_meV": -4.9}, {"pair": "Fe–Fe", "distance_Å": 4.49, "neighbours": 8, "spins": "opposed", "J_meV": 0.1}, {"pair": "Fe–Fe", "distance_Å": 5.49, "neighbours": 4, "spins": "opposed", "J_meV": -4.3}, {"pair": "Fe–Fe", "distance_Å": 5.49, "neighbours": 4, "spins": "opposed", "J_meV": -2.5}, {"pair": "Fe–Fe", "distance_Å": 6.34, "neighbours": 6, "spins": "parallel", "J_meV": 9.1}]}, "ground_state": {"method": "r²SCAN", "program": "dft", "energy_above_hull_meV_per_atom": 214, "magnetic_order": "antiferromagnetic"}, "notes_on_the_results": {"notes": ["With all its spins parallel, the crystal lies 12 meV per spin above this order in r²SCAN, which is far more than in the model. So its spins don't follow the model, and none of these values can be relied on.", "In this calculation it is a metal.", "All of one atom's couplings add up to: Fe +237 meV. In such a sum each counts as positive where it favours this order. The model fades them out between 12 and 24 Å, and each sum is of the faded ones, though the chief couplings are given whole. Pairs that the crystal's symmetry relates have different couplings in this order, which no Heisenberg model on a rigid lattice would give. One cause may be that the order strains the cell, so that the pairs' lengths differ from those listed by up to 0.02 Å. The couplings are therefore averaged, and then add up to: Fe +187 meV. In the model, parallel spins lie 70 meV per spin below this order, with the structure held.", "Cooled in UppASD, the model ends in another collinear order, 70 meV per spin below this order. That gain is 42.8% of the cooled state's energy. In that state the Fe–Fe pairs at 3.17 Å that are opposed in this order have a mean cosine of +1.00, and the Fe–Fe pairs at 5.49 Å that are opposed in this order have a mean cosine of +1.00. That is for the averaged couplings. With those that were calculated, a small turn lowers this order's energy markedly, so a canted state or another order may lie lower.", "In a classical Monte Carlo (UppASD) the cooled state orders at 984 K, against 1260 K in mean field. Since that state isn't the collinear order that was calculated, neither of its temperatures is given as a value. Couplings from small turns may not hold so far from the calculated order, so they suggest only that turning some spins would lower it. Moments this small change their size as they turn, which the model leaves out, so the temperatures may be wrong by a factor of two or more.", "The response is on a k-mesh of 864 points, with a smearing of 0.1 eV.", "A metal's distant couplings converge slowly. In our test on 142 metals of up to 16 atoms, by the force theorem, a k-mesh 1.5 times as fine, with the couplings faded out by 36 Å, changed the mean-field temperature by a median 1%. It changed those stiffnesses and magnon speeds that we would give as values by a median 3%, and one in ten by over 14%, and it reversed the order's stability against small turns in 9 of the metals.", "The remaining notes are on the crystal's structure and ground state.", "In its magnetic order, a distortion strains the crystal by up to 0.3%, which is averaged out in the structure that is given."]}, "run_times": {"this_property": ["r²SCAN single point (8 atoms, 108 k-points, spin-polarised, light settings): 15 s on 4 vCPUs (Intel Xeon).", "r²SCAN single point with exchange couplings (8 atoms, 864 k-points, spin-polarised): 6.9 min on 8 vCPUs (Intel Xeon).", "UppASD, classical Heisenberg Monte Carlo temperature scan with the model's ground state (4 spins and 3,676 couplings per cell, supercells of some thousands of spins): 14 min on 4 vCPUs (AMD EPYC).", "Together these used 1.9 vCPU-hours."]}}